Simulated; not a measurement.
{"formula": "MgAgAu", "space_group": "Imm2", "property": "plasma frequency and Fermi velocity", "method": {"name": "r²SCAN", "program": "The DFT code and BoltzTraP2 26.3.1", "known_error": "In our tests on 28 metals, its plasma frequencies missed the measured ones by 13% in the median and were mostly too high, most of all in the magnets Fe and FeSn, at 1.7 and 2.6 times the measured."}, "notes": ["BoltzTraP2 interpolated the bands from 598 irreducible k-points. The sums over the Fermi surface are at 300 K, without spin–orbit coupling. The plasma frequency is Drude's, unscreened. All electrons are taken to have one mean free path λ, which isn't calculated. Correlations that make electrons heavier are left out."], "values": {"plasma_frequency_eV": 8.24, "rms_fermi_velocity_1e5_m_per_s": 12.5, "resistivity_times_mean_free_path_1e-16_ohm_m2": 9.28, "lowest_plasma_frequency_eV": 7.98, "highest_plasma_frequency_eV": 8.54, "resistivity_times_mean_free_path_along_best_axis_1e-16_ohm_m2": 8.66, "resistivity_times_mean_free_path_along_worst_axis_1e-16_ohm_m2": 9.88}, "structure": {"cell": {"a": 3.246, "b": 3.608, "c": 8.999}, "sites": [["Mg", "2a", 0, 0, 0], ["Ag", "2a", 0, 0, 0.3311], ["Au", "2a", 0, 0, 0.6564]], "relaxed_in": "r²SCAN", "starting_structure": "a calculated one from the Alexandria database"}, "ground_state": {"method": "r²SCAN", "program": "dft", "energy_above_hull_meV_per_atom": 72, "magnetic_order": "none"}, "notes_on_the_results": {"notes": ["The plasma frequency is 8.54 eV along c, 8.19 along a and 7.98 along b, with a root mean square of 8.24. On their own k-mesh, these sums have 0.29 states per eV and atom at the Fermi level.", "The resistivity times λ is 8.66 × 10⁻¹⁶ Ω m² along c, 9.37 along a and 9.88 along b, with a harmonic mean of 9.28.", "The remaining notes are on the crystal's structure and ground state.", "Another structure of this formula, one from Alexandria in space group Cmcm, lies 34 meV per atom below the crystal."]}, "run_times": {"this_property": ["r²SCAN single point with band energies, 3 runs (3 atoms, 864 k-points): from 19 s (bands at 320 k-points) to 32 s (bands at 249 k-points) on 4 vCPUs (Intel Xeon), summing to 77 s.", "BoltzTraP2, band interpolation and Boltzmann transport, 2 runs (3 atoms, 3 bands): 6 s (249 irreducible k-points) and 6 s (598 irreducible k-points) on 4 vCPUs (AMD EPYC).", "Together these used 5.9 vCPU-minutes."]}}